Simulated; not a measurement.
{"formula": "LaNiZn", "space_group": "P-62m", "property": "electron–phonon coupling and superconductivity", "method": {"name": "Harmonic phonons and their coupling to the electrons by linear response in r²SCAN, without spin–orbit coupling, and then the isotropic Eliashberg equations, with an assumed μ* of 0.13, the conventional value (arXiv:cond-mat/9604124), which we take at the phonons' root mean square energy", "program": "dft", "known_error": "In our tests on 39 superconductors it gave 0.3 to 5.5 times the measured transition temperature, and typically 1.3 times, on 20 its λ was typically 1.5 times the value inferred from experiment, and a few metals that hardly superconduct, or don't, got transitions of up to 12 K."}, "notes": ["The mesh of phonons stands for a supercell 12 Å wide. The electrons' smearing of 0.4 eV, with which the phonons were calculated, can hide a weak charge-density wave. For the sums over the Fermi surface, the phonons and their coupling were interpolated onto a much denser mesh.", "Spin fluctuations are left out, and if they are strong here they would lower the transition, or remove it.", "In our test, V and two compounds of Ni got three to five times their measured transitions, and other crystals that are rich in V, Cr or Ni may too.", "Our own script gets the gap at 0 K, which is Δ and not 2Δ, from the isotropic transition by Mitrović's fit, the coherence length from that gap, and the penetration depth from λ and the plasma energy, as means over directions for a crystal without defects."], "caution": "Some of these results are doubtful; see the notes after them.", "structure": {"cell": {"a": 7.245, "c": 3.906}, "sites": [["La", "3f", 0.4189, 0, 0], ["Ni", "1a", 0, 0, 0], ["Ni", "2d", "1/3", "2/3", 0.5], ["Zn", "3g", 0.7771, 0, 0.5]], "relaxed_in": "r²SCAN", "starting_structure": "a calculated one from the Materials Project"}, "values": {"electron_phonon_coupling_lambda": 0.92, "lambda_by_the_element_that_moves": {"La": 0.35, "Ni": 0.33, "Zn": 0.24}, "three_lowest_branches_share_of_lambda_percent": 24, "most_strongly_coupled_share_of_the_zone_that_gives_half_of_lambda_percent": 45, "superconducting_temperature_K": 5.4, "superconducting_temperature_at_other_mu_star_K": {"0.10": 6.7, "0.16": 4.3}, "superconducting_temperature_anisotropic_K": 5.6, "superconducting_temperature_by_mcmillans_formula_K": 5.6, "superconducting_temperature_by_allen_and_dynes_formula_K": 5.9, "superconducting_gap_meV": 0.89, "gap_spread_percent": 23, "london_penetration_depth_nm": 75, "coherence_length_nm": 44, "sommerfeld_coefficient_with_phonon_enhancement_mJ_per_K2_per_mol_of_formula_units": 11, "states_of_both_spins_at_fermi_level_per_eV_per_atom": 0.78, "plasma_energy_eV": 3.6, "root_mean_square_fermi_speed_1e6_m_per_s": 0.36, "coupling_weighted_logarithmic_mean_phonon_energy_meV": 9.5, "coupling_weighted_root_mean_square_phonon_energy_meV": 11, "lambda_times_mean_square_phonon_energy_meV2": 110, "phonon_energy_below_which_half_of_lambda_lies_meV": 9.3, "highest_phonon_energy_meV": 25}, "ground_state": {"method": "r²SCAN", "program": "dft", "energy_above_hull_meV_per_atom": 7, "magnetic_order": "none"}, "notes_on_the_results": {"notes": ["The density of states is averaged over much less than 0.1 eV, and a mean over that range differs from it.", "The anisotropic transition temperature is from equations that let the gap vary over the Fermi surface, and follow the density of states away from the Fermi level. At a quarter of that temperature, the middle 90% of the states at the Fermi level have gaps of 0.80 to 1.01 meV, a spread of 23% of their mean.", "With an eighth of the points on the mesh for the Fermi surface, λ comes out within 1%, and the transition within 0.1 K. The density of states on the mesh for the Fermi surface is 4% above the converged one, so λ is probably about as much too high. The figure that is given for the states at the Fermi level is the converged one, and not the mesh's. The phonons' own mesh wasn't refined. At q = (0, 0, 0.5) and q = (0.5, 0, 0.5) in the reciprocal axes of the cell that is given, where a distortion would double the primitive cell, the phonons are merely interpolated, so an instability there could be missed."]}, "run_times": {"this_property": ["r²SCAN single point, 2 runs (9 atoms): 19 s (96 k-points) and 37 s (637 k-points) on 4 vCPUs (Intel Xeon).", "r²SCAN relaxation (9 atoms, 250 k-points, 2 steps): 23 s on 4 vCPUs (Intel Xeon).", "r²SCAN DFPT electron–phonon coupling with its ground state, Boltzmann resistivity and Eliashberg equations (9 atoms, 324 k-points, 12-point q-mesh, 6,144-point fine k- and q-mesh): 16 min on 60 vCPUs (Intel Xeon).", "Together these used 16 vCPU-hours."]}}